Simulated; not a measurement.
{"formula": "Y2Co2Zn3", "space_group": "C2/m", "property": "plasma frequency and Fermi velocity", "method": {"name": "r²SCAN", "program": "The DFT code and BoltzTraP2 26.3.1", "known_error": "In our tests on 28 metals, its plasma frequencies missed the measured ones by 13% in the median and were mostly too high, most of all in the magnets Fe and FeSn, at 1.7 and 2.6 times the measured."}, "notes": ["BoltzTraP2 interpolated the bands from 1796 irreducible k-points. The sums over the Fermi surface are at 300 K, without spin–orbit coupling. The plasma frequency is Drude's, unscreened. All electrons are taken to have one mean free path λ, which isn't calculated. Correlations that make electrons heavier are left out.", "These are the figures of the magnetic order that is given, and can change much with that order.", "The remaining notes are on the crystal's structure and ground state.", "r²SCAN puts the magnetic metals Cr, Fe and Co too low in energy beside many of their compounds, so one that has been made can seem unstable, most of all where that element is among its competing phases.", "r²SCAN can give a metal moments that are too large, or that the real one lacks, and can choose the wrong order."], "values": {"plasma_frequency_eV": 2.28, "rms_fermi_velocity_1e5_m_per_s": 2.65, "resistivity_times_mean_free_path_1e-16_ohm_m2": 29.0, "lowest_plasma_frequency_eV": 1.43, "highest_plasma_frequency_eV": 3.04, "resistivity_times_mean_free_path_along_best_axis_1e-16_ohm_m2": 18.2, "resistivity_times_mean_free_path_along_worst_axis_1e-16_ohm_m2": 55.8}, "structure": {"cell": {"a": 9.697, "b": 4.326, "c": 6.117, "beta": 107.71}, "sites": [["Y", "4i", 0.3814, 0, 0.6531], ["Co", "4i", 0.0861, 0, 0.6724], ["Zn", "2a", 0, 0, 0], ["Zn", "4i", 0.286, 0, 0.1179]], "relaxed_in": "r²SCAN", "starting_structure": "a calculated one from the Alexandria database"}, "ground_state": {"method": "r²SCAN", "program": "dft", "energy_above_hull_meV_per_atom": 122, "magnetic_order": "antiferromagnetic"}, "notes_on_the_results": {"notes": ["The plasma frequency is 3.04 eV along b, 2.07 at 7° from a and 1.43 at 7° from the normal to the ab plane, with a root mean square of 2.28. On their own k-mesh, these sums have 0.49 states per eV and atom at the Fermi level.", "The resistivity times λ is 18.2 × 10⁻¹⁶ Ω m² along b, 33.0 along a and 55.8 normal to the ab plane, with a harmonic mean of 29.0."]}, "run_times": {"this_property": ["r²SCAN single point with band energies, 10 runs (14 atoms, 432 k-points, spin-polarised): from 59 s (bands at 112 k-points) to 2.9 min (bands at 238 k-points) on 16 vCPUs, summing to 14 min.", "BoltzTraP2, band interpolation and Boltzmann transport, 4 runs (14 atoms, 18 bands): from 5 s (112 irreducible k-points) to 20 s (1,796 irreducible k-points) on 4 vCPUs (AMD EPYC), summing to 39 s.", "Together these used 3.8 vCPU-hours."]}}